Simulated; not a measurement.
{"formula": "Nb3BP", "space_group": "Cmcm", "property": "optical response and colour of a metal", "method": {"name": "r²SCAN", "program": "dft", "known_error": "In our tests on 21 metals, its reflectance near 633 nm missed the measured one by 4 percentage points in the median, but by 19 to 28 in copper, TiN and AuAl₂, and in an earlier test by 38 in VN."}, "notes": ["The spectrum is that of independent particles, without local fields or spin–orbit coupling. The free electrons' damping isn't calculated, but taken as 0.1 eV. The transitions between bands are smeared by 0.1 eV, and their lifetimes, which would smooth peaks and dips, are left out.", "A reflectance is a flat surface's at normal incidence, and the colour is that of its mirror reflection in daylight. They and ε are means over polarisations. The film is free-standing and has that mean ε, and the sunlight is AM1.5G. The sphere is far smaller than the wavelength, and a value for a range is a mean over photon energy.", "The lowest plasmon is taken as the first energy at which ε₁ rises through zero with an ε₂ under 2, or under 5 if that zero is sharp. The strongest peak of energy loss can lie far higher. Over 8 eV ε₁ often grazes zero, so the plasmon can be many eV wide, and another zero could have counted. Its energy hasn't been tested against measurement."], "values": {"unscreened_plasma_energy_of_free_electrons_eV": 4.1, "least_unscreened_plasma_energy_over_polarisations_eV": 3.87, "polarisation_of_plasmon_and_onset": "along c", "lowest_plasmon_eV": 20.96, "interband_onset_eV": null, "reflectance_percent": {"450 nm": 49, "550 nm": 52, "633 nm": 53, "650 nm": 53}, "permittivity_at_633_nm": {"ε1": 3.6, "ε2": 22}, "interband_ε2": {"0.5 eV": 67, "0.75 eV": 46, "1 eV": 35, "1.25 eV": 27, "1.5 eV": 24, "2 eV": 22, "3 eV": 18, "5 eV": 11}, "colour_CIELAB": {"L*": 77, "a*": 0, "b*": 3, "C*": 3}, "sunlight_absorbed_by_an_opaque_piece_percent": 43, "daylight_through_a_10_nm_film_percent": 21, "width_of_hyperbolic_range_eV": 0.0, "absorption_of_a_small_sphere_in_water_um2_per_um3": {"400 to 700 nm": 12, "700 to 1350 nm": 5.0}, "mean_interband_ε2_from_800_to_2500_nm": 38}, "structure": {"cell": {"a": 3.376, "b": 10.408, "c": 8.298}, "sites": [["Nb", "4c", 0, 0.068, 0.25], ["Nb", "8f", 0, 0.3613, 0.0617], ["B", "4a", 0, 0, 0], ["P", "4c", 0, 0.7448, 0.25]], "relaxed_in": "r²SCAN", "starting_structure": "a calculated one from the Open Quantum Materials Database"}, "ground_state": {"method": "r²SCAN", "program": "dft", "energy_above_hull_meV_per_atom": 99, "magnetic_order": "none"}, "notes_on_the_results": {"notes": ["The free electrons' plasma energy is 4.10 eV (3.9 along a, 3.9 along b and 4.5 along c). The plasmon is given for light polarised along c, where the crystal conducts best. That polarisation's ε₁ first rises through zero at 1.59 eV, but with an ε₂ of 22 that is too damped to count as a plasmon. The lowest zero that is sharp, or has little loss, is the plasmon at 20.96 eV.", "For light polarised along c, the ε₂ of the transitions between bands is already over 1 at 0.3 eV, the lowest energy that is looked at, so no onset is given. A clear window, in which it stays under 1 just above the plasmon, is looked for only where the plasmon lies under 5 eV.", "At 633 nm, depending on the polarisation, it reflects 52% along a, 58% along b and 49% along c, a contrast of 9 points.", "The absorption of a small sphere of it in water has no strong, clear peak between 0.5 and 5 eV, but rises to 41 μm² per μm³ by 5 eV. The sphere's plasmon needs ε₁ near −3.5 and a small ε₂.", "From 3.86 eV to 4.76 eV, ε₁ is negative for one polarisation and positive for another, and that is the widest of several such stretches. But to count as hyperbolic it has to be larger in size than ε₂ in both, and no such range is 0.05 eV wide. Within that stretch it comes nearest at 4.64 eV, where ε is −0.14 + 11i along a, 0.79 + 11i along b and −0.78 + 11i along c."]}, "run_times": {"this_property": ["r²SCAN single point with independent-particle optics (10 atoms, 432 k-points, 216-point k-mesh for the optics, 125 bands, k·p interpolation between the k-points): 1.7 min on 4 vCPUs (Intel Xeon)."]}}